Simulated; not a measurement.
{"formula": "C4H2OS4", "space_group": "P2_1/c", "property": "spin–orbit splittings at the band edges", "method": {"name": "r²SCAN with spin–orbit coupling", "program": "dft", "known_error": "In our tests on 11 semiconductors with no atom heavier than tellurium, r²SCAN's split-off energies were typically 5% under the measured ones (in Carrier and Wei, arXiv:cond-mat/0403409), while its gaps are usually too narrow, and its spin splittings have had only one test against measurement (Sakano et al., arXiv:1205.3005)."}, "notes": ["The bands, and so the gap, were made self-consistent with spin–orbit coupling, with no atom moved.", "The crystal has an inversion, which with time reversal keeps every level twofold, so no band's spins are split.", "Coordinates of k are in the reciprocal axes of the conventional cell.", "The remaining notes are on the crystal's structure and ground state.", "In a crystal of molecules, the gap in r²SCAN+rVV10 was typically 35 to 45% narrower than by G₀W₀ in our tests."], "values": {"r²SCAN_gap_without_the_coupling_eV": 2.55, "r²SCAN_gap_with_the_coupling_eV": 2.55, "valence_top_at": "near k = (0.5, 0.33, 0)", "conduction_bottom_at": "near k = (0.04, 0.46, 0.12)", "valence_spin_splitting_meV": 0, "valence_spin_splitting_coefficient_α_eV_Å": 0, "conduction_spin_splitting_meV": 0, "conduction_spin_splitting_coefficient_α_eV_Å": 0}, "structure": {"cell": {"a": 7.743, "b": 3.892, "c": 21.301, "beta": 97.52}, "sites": [["C", "4e", 0.0194, 0.2326, 0.1003], ["C", "4e", 0.2233, 0.0472, 0.8428], ["C", "4e", 0.2873, 0.0435, 0.9051], ["C", "4e", 0.4493, 0.6306, 0.6526], ["H", "4e", 0.3439, 0.6991, 0.1617], ["H", "4e", 0.4111, 0.1379, 0.1557], ["O", "4e", 0.1497, 0.1224, 0.5886], ["S", "4e", 0.0157, 0.6118, 0.3215], ["S", "4e", 0.1578, 0.6231, 0.4578], ["S", "4e", 0.3593, 0.2136, 0.7904], ["S", "4e", 0.4963, 0.2125, 0.9264]], "relaxed_in": "r²SCAN+rVV10", "starting_structure": "a measured one from the Crystallography Open Database"}, "ground_state": {"method": "r²SCAN+rVV10", "program": "dft", "energy_above_hull_meV_per_atom": 284, "magnetic_order": "none"}, "notes_on_the_results": {"notes": ["Without the coupling, neither edge is a threefold level that lies clear of the other bands, so no split-off energy is given.", "The remaining notes are on the crystal's structure and ground state.", "Its volume ends 5% smaller than in the measured structure from which it began. The calculation leaves out thermal and zero-point expansion."]}, "run_times": {"this_property": ["r²SCAN single point, 2 runs (44 atoms): 9 s (18 k-points) and 15 s (70 k-points) on 16 vCPUs (AMD EPYC).", "r²SCAN single point with band energies, 3 runs (44 atoms, 18 k-points): from 11 s (bands at 44 k-points) to 24 s (bands at 62 k-points) on 16 vCPUs, summing to 47 s.", "r²SCAN+SOC single point with band energies (44 atoms, 18 k-points, with a search for the band edges over many further k-points): 18 s on 16 vCPUs (AMD EPYC).", "Together these used 24 vCPU-minutes."]}}